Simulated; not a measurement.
{"formula": "La2Pd4Pt2Ge", "space_group": "I4/mmm", "property": "Bader charges", "method": {"name": "r²SCAN, with Bader's analysis of the density", "program": "our DFT code", "known_error": "In our tests on over 100 crystals, our DFT code's and VASP's mean charges of an element differed by 0.01 e in the median, and by about 0.3 e at most, in perchlorates, where our DFT code's match a calculation with all the electrons."}, "notes": ["A Bader charge is not an oxidation state: in a salt it's usually smaller, and in an alloy it also counts how the atoms share the space.", "Our own script averages the atoms' charges, and gives any maximum of the density on a bond between two like atoms of a non-metal or metalloid to those atoms.", "Electrons between the atoms, as in an electride, count as an atom's unless the density has a maximum there.", "The values leave out spin–orbit coupling."], "structure": {"cell": {"a": 6.255, "c": 8.89}, "sites": [["La", "4d", 0, 0.5, 0.25], ["Pd", "8h", 0.2781, 0.2781, 0], ["Pt", "4e", 0, 0, 0.2723], ["Ge", "2a", 0, 0, 0]], "relaxed_in": "r²SCAN", "starting_structure": "a calculated one from the Alexandria database"}, "values": {"mean_charges_e": {"La": 1.67, "Pd": -0.48, "Pt": -0.89, "Ge": 0.35}, "mean_basin_volumes_Å3": {"La": 19.7, "Pd": 19.1, "Pt": 22.3, "Ge": 13.5}}, "ground_state": {"method": "r²SCAN", "program": "our DFT code", "energy_above_hull_meV_per_atom": 38, "magnetic_order": "none"}, "run_times": {"this_property": ["Our DFT code, r²SCAN single point with Bader charges (9 atoms, 8×8×8 k-mesh): 26 s on 4 vCPUs (AMD EPYC)."]}}